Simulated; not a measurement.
{"formula": "Ta6O", "space_group": "C2/m", "property": "relaxed structure and formation energy", "method": {"name": "r²SCAN", "program": "dft", "known_error": "On alloys and other crystals with few anions or none in our tests, it missed measured formation enthalpies by 0.05 eV per atom and volumes by 1.5% on average. Its competing phases and elements may have used one too. Put on one zero, their energies agreed within 0.13 meV per atom in nine of ten, but about one magnetic run in fifty ended in another state."}, "notes": ["A learned potential took the relaxation's first steps, and DFT finished it. No distortion of lower symmetry was looked for, except any that an order of spins or orbitals brings, so the crystal may be unstable against one.", "The values with spin–orbit coupling rest on a further run, with no atom moved. All the others leave it out.", "The hull is built from a list of measured and predicted phases of these elements, in the same method. Most of those were relaxed by a learned potential and then loosely by DFT, which in a few left the potential's cell as it was.", "In our tests the cohesive energies of 22 transition metals missed by 0.4 eV per atom on average, and a compound carries its elements' errors in proportion.", "The states at the Fermi level are averaged over about 0.1 eV.", "A label such as Ta1 counts that element's sites, in the structure's order.", "The formation energy is relative to bcc Ta and O₂ molecules.", "Our list of phases has no other structure of this formula, so none was compared.", "The relaxed crystal is itself among the listed phases, one from the Materials Project."], "values": {"formation_energy_eV_per_atom": -0.623, "energy_above_hull_meV_per_atom": 9, "cohesive_energy_eV_per_atom": 7.85, "band_gap_eV": 0.0, "states_at_fermi_level_per_eV_per_atom": 0.52, "unenhanced_sommerfeld_coefficient_mJ_per_K2_per_mol_of_atoms": 1.22, "density_g_per_cm3": 16.06, "volume_Å3_per_atom": 16.27, "magnetic_order": "none", "formation_energy_with_spin_orbit_eV_per_atom": -0.626, "band_gap_with_spin_orbit_eV": 0.0, "states_at_fermi_level_with_spin_orbit_per_eV_per_atom": 0.52, "dimensions_of_bonding": 3, "is_polar": false, "nearest_neighbours_Å": {"Ta–O": 2.06}, "neighbours": {"Ta1": "1 O at 2.06 Å and 13 Ta at 2.80 to 3.34 Å", "Ta2": "1 O at 2.26 Å and 14 Ta at 2.80 to 3.65 Å", "O": "6 Ta (2 at 2.06 and 4 at 2.26 Å) [OTa₆ octahedron]"}, "lowest_mixture_of_other_formulas": [{"formula": "Ta", "space_group": "P-42_1m", "share_of_atoms": 0.743, "formation_energy_eV_per_atom": -0.01, "lies_below_the_elements_reference": true, "structure_is_from": "the Materials Project"}, {"formula": "Ta4O5", "space_group": "P4_2/nmc", "share_of_atoms": 0.257, "formation_energy_eV_per_atom": -2.428, "structure_is_by_analogy": true}], "energy_above_that_mixture_meV_per_atom": 9}, "structure": {"cell": {"a": 4.874, "b": 9.649, "c": 4.868, "beta": 95.71}, "sites": [["Ta", "4i", 0.2868, 0, 0.7178], ["Ta", "8j", 0.24, 0.1671, 0.2447], ["O", "2a", 0, 0, 0]], "relaxed_in": "r²SCAN", "before_relaxation": {"source": "a calculated one from the Materials Project", "space_group": "C2/m", "cell": {"a": 4.9, "b": 9.726, "c": 4.89, "beta": 95.82}, "sites": [["Ta", "4i", 0.2873, 0, 0.7181], ["Ta", "8j", 0.2407, 0.168, 0.2459], ["O", "2a", 0, 0, 0]]}}, "notes_on_the_results": {"notes": ["No lower state came from starting with parallel spins."]}, "run_times": {"relaxation_and_ground_state": ["r²SCAN single point, 5 runs (7 atoms): from 10 s (288 k-points, light settings) to 25 s (750 k-points) on 4 vCPUs (AMD EPYC), summing to 78 s.", "r²SCAN relaxation, 2 runs (7 atoms): 12 s (360 k-points, 6 steps) and 16 s (750 k-points, 5 steps) on 16 vCPUs (AMD EPYC).", "r²SCAN single point with band energies (7 atoms, 384 k-points, bands at 558 k-points): 13 s on 16 vCPUs (AMD EPYC).", "r²SCAN single point with density of states (7 atoms, 162 k-points, 1,296-point k-mesh for the density of states): 7 s on 16 vCPUs (AMD EPYC).", "r²SCAN+SOC single point with density of states (7 atoms, 162 k-points, 1,296-point k-mesh for the density of states): 28 s on 16 vCPUs (AMD EPYC).", "Together these used 25 vCPU-minutes."]}}